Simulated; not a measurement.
{"series": "Core levels of the products of the adsorption of C4F6 on monoclinic HfO₂(-111)", "what_changes": "how the surface is ended", "about": "These values are gathered from the members' own records, and the series may have further members that aren't given here. A pair of members is compared in the methods that have both. The methods disagree on it if two put it in opposite orders, each by more than any stated margin, and it's otherwise too close to tell if one is within that margin. Signs are counted likewise. A percentage is null where the mean size is within the margin. Agreement between methods doesn't show that they're right.", "quantities": [{"quantity": "F 1s binding energy from the clean face's vacuum level, in eV", "methods_and_checks": ["Plane-wave PAW DFT in VASP 6.6.1, as the difference of total energies with and without a core hole, corrected on a surface for the hole's periodic images. Each functional takes the same structure, which r²SCAN+rVV10 in our DFT code relaxed, mostly from a learned potential's proposal. Each element's binding energies are tied to one measured line, so the functionals' agreement on their size shows little, and it's their changes between members that test them. The runs have a frozen core, and on our test molecules r²SCAN's 2p shifts of Al, Si, P and S were on average 6 to 7% larger than all-electron PySCF's, by up to 0.6 eV, and some metals' were off by as large a share or more. A small shift whose initial- and final-state parts nearly cancel can be off by a larger one. A member with unlike atoms of an element gives the sort that its note names. Unless the quantity names an element, that atom can be of another element from one member to the next, as the one that binds comes first. Outside metals each face has its own zero, its vacuum level, so a change of binding energy between faces includes that of their potentials, and spectra wouldn't show it as it stands. Members can differ in their site and coverage, and their own records have the known errors."], "members": [{"member": "bare monoclinic HfO₂(-111)", "note": "1s of F, bonded to Hf of the surface; its sort is unchecked against measurements", "r²SCAN": 688.75, "HSE06": 688.66, "PBEsol": 688.81}, {"member": "hydroxylated monoclinic HfO₂(-111), with 2.3 terminal OH, 2.3 bridging OH and 2.3 H₂O per nm²", "note": "1s of F, bonded to 2 Hf of the surface; its sort is unchecked against measurements", "r²SCAN": 689.68, "HSE06": 689.61, "PBEsol": 689.66}], "agreement": {"margin": 0.1, "all methods": {"on_each_member's_sign": {"agree": 2, "disagree": 0}, "on_each_pair's_order": {"agree": 1, "disagree": 0}}, "HSE06 against r²SCAN": {"on_each_member's_sign": {"agree": 2, "disagree": 0}, "on_each_pair's_order": {"agree": 1, "disagree": 0}, "mean_difference": -0.08, "mean_absolute_difference_as_percent_of_the_mean_size": 0.0, "mean_absolute_difference_in_changes_between_members_as_percent_of_their_mean_size": 2.2}, "PBEsol against r²SCAN": {"on_each_member's_sign": {"agree": 2, "disagree": 0}, "on_each_pair's_order": {"agree": 1, "disagree": 0}, "mean_difference": 0.02, "mean_absolute_difference_as_percent_of_the_mean_size": 0.0, "mean_absolute_difference_in_changes_between_members_as_percent_of_their_mean_size": 8.6}}}, {"quantity": "shift from free C4F6's F bonded to C, in eV", "methods_and_checks": ["Plane-wave PAW DFT in VASP 6.6.1, as the difference of total energies with and without a core hole, corrected on a surface for the hole's periodic images. Each functional takes the same structure, which r²SCAN+rVV10 in our DFT code relaxed, mostly from a learned potential's proposal. Each element's binding energies are tied to one measured line, so the functionals' agreement on their size shows little, and it's their changes between members that test them. The runs have a frozen core, and on our test molecules r²SCAN's 2p shifts of Al, Si, P and S were on average 6 to 7% larger than all-electron PySCF's, by up to 0.6 eV, and some metals' were off by as large a share or more. A small shift whose initial- and final-state parts nearly cancel can be off by a larger one. A member with unlike atoms of an element gives the sort that its note names. Unless the quantity names an element, that atom can be of another element from one member to the next, as the one that binds comes first. Outside metals each face has its own zero, its vacuum level, so a change of binding energy between faces includes that of their potentials, and spectra wouldn't show it as it stands. Members can differ in their site and coverage, and their own records have the known errors."], "members": [{"member": "bare monoclinic HfO₂(-111)", "note": "1s of F, bonded to Hf of the surface; counted from free C4F6's F bonded to C (the mean of 4 such atoms, at 694.78 eV in r²SCAN); its sort is unchecked against measurements", "r²SCAN": -6.03, "HSE06": -6.17, "PBEsol": -5.95}, {"member": "hydroxylated monoclinic HfO₂(-111), with 2.3 terminal OH, 2.3 bridging OH and 2.3 H₂O per nm²", "note": "1s of F, bonded to 2 Hf of the surface; counted from free C4F6's F bonded to C (the mean of 4 such atoms, at 694.78 eV in r²SCAN); its sort is unchecked against measurements", "r²SCAN": -5.1, "HSE06": -5.22, "PBEsol": -5.1}], "agreement": {"margin": 0.1, "all methods": {"on_each_member's_sign": {"agree": 2, "disagree": 0}, "on_each_pair's_order": {"agree": 1, "disagree": 0}}, "HSE06 against r²SCAN": {"on_each_member's_sign": {"agree": 2, "disagree": 0}, "on_each_pair's_order": {"agree": 1, "disagree": 0}, "mean_difference": -0.13, "mean_absolute_difference_as_percent_of_the_mean_size": 2.3, "mean_absolute_difference_in_changes_between_members_as_percent_of_their_mean_size": 2.2}, "PBEsol against r²SCAN": {"on_each_member's_sign": {"agree": 2, "disagree": 0}, "on_each_pair's_order": {"agree": 1, "disagree": 0}, "mean_difference": 0.04, "mean_absolute_difference_as_percent_of_the_mean_size": 0.7, "mean_absolute_difference_in_changes_between_members_as_percent_of_their_mean_size": 8.6}}}, {"quantity": "C 1s binding energy from the clean face's vacuum level, in eV", "methods_and_checks": ["Plane-wave PAW DFT in VASP 6.6.1, as the difference of total energies with and without a core hole, corrected on a surface for the hole's periodic images. Each functional takes the same structure, which r²SCAN+rVV10 in our DFT code relaxed, mostly from a learned potential's proposal. Each element's binding energies are tied to one measured line, so the functionals' agreement on their size shows little, and it's their changes between members that test them. The runs have a frozen core, and on our test molecules r²SCAN's 2p shifts of Al, Si, P and S were on average 6 to 7% larger than all-electron PySCF's, by up to 0.6 eV, and some metals' were off by as large a share or more. A small shift whose initial- and final-state parts nearly cancel can be off by a larger one. A member with unlike atoms of an element gives the sort that its note names. Unless the quantity names an element, that atom can be of another element from one member to the next, as the one that binds comes first. Outside metals each face has its own zero, its vacuum level, so a change of binding energy between faces includes that of their potentials, and spectra wouldn't show it as it stands. Members can differ in their site and coverage, and their own records have the known errors."], "members": [{"member": "bare monoclinic HfO₂(-111)", "note": "1s of C in C4F5, bonded to 2 F and C, and to O of the surface; its sort is unchecked against measurements", "r²SCAN": 296.57, "HSE06": 296.82, "PBEsol": 296.35}, {"member": "hydroxylated monoclinic HfO₂(-111), with 2.3 terminal OH, 2.3 bridging OH and 2.3 H₂O per nm²", "note": "1s of C in C4F5, bonded to C and F, and to O of the surface; its sort is unchecked against measurements", "r²SCAN": 293.19, "HSE06": 293.42, "PBEsol": 293.05}], "agreement": {"margin": 0.1, "all methods": {"on_each_member's_sign": {"agree": 2, "disagree": 0}, "on_each_pair's_order": {"agree": 1, "disagree": 0}}, "HSE06 against r²SCAN": {"on_each_member's_sign": {"agree": 2, "disagree": 0}, "on_each_pair's_order": {"agree": 1, "disagree": 0}, "mean_difference": 0.24, "mean_absolute_difference_as_percent_of_the_mean_size": 0.1, "mean_absolute_difference_in_changes_between_members_as_percent_of_their_mean_size": 0.6}, "PBEsol against r²SCAN": {"on_each_member's_sign": {"agree": 2, "disagree": 0}, "on_each_pair's_order": {"agree": 1, "disagree": 0}, "mean_difference": -0.18, "mean_absolute_difference_as_percent_of_the_mean_size": 0.1, "mean_absolute_difference_in_changes_between_members_as_percent_of_their_mean_size": 2.4}}}, {"quantity": "shift from free C4F6's C bonded to 2 F and C, in eV", "methods_and_checks": ["Plane-wave PAW DFT in VASP 6.6.1, as the difference of total energies with and without a core hole, corrected on a surface for the hole's periodic images. Each functional takes the same structure, which r²SCAN+rVV10 in our DFT code relaxed, mostly from a learned potential's proposal. Each element's binding energies are tied to one measured line, so the functionals' agreement on their size shows little, and it's their changes between members that test them. The runs have a frozen core, and on our test molecules r²SCAN's 2p shifts of Al, Si, P and S were on average 6 to 7% larger than all-electron PySCF's, by up to 0.6 eV, and some metals' were off by as large a share or more. A small shift whose initial- and final-state parts nearly cancel can be off by a larger one. A member with unlike atoms of an element gives the sort that its note names. Unless the quantity names an element, that atom can be of another element from one member to the next, as the one that binds comes first. Outside metals each face has its own zero, its vacuum level, so a change of binding energy between faces includes that of their potentials, and spectra wouldn't show it as it stands. Members can differ in their site and coverage, and their own records have the known errors."], "members": [{"member": "bare monoclinic HfO₂(-111)", "note": "1s of C in C4F5, bonded to 2 F and C, and to O of the surface; counted from free C4F6's C bonded to 2 F and C; its sort is unchecked against measurements", "r²SCAN": 0.48, "HSE06": 0.55, "PBEsol": 0.38}, {"member": "hydroxylated monoclinic HfO₂(-111), with 2.3 terminal OH, 2.3 bridging OH and 2.3 H₂O per nm²", "note": "1s of C in C4F5, bonded to C and F, and to O of the surface; counted from free C4F6's C bonded to 2 F and C; its sort is unchecked against measurements", "r²SCAN": -2.9, "HSE06": -2.85, "PBEsol": -2.92}], "agreement": {"margin": 0.1, "all methods": {"on_each_member's_sign": {"agree": 2, "disagree": 0}, "on_each_pair's_order": {"agree": 1, "disagree": 0}}, "HSE06 against r²SCAN": {"on_each_member's_sign": {"agree": 2, "disagree": 0}, "on_each_pair's_order": {"agree": 1, "disagree": 0}, "mean_difference": 0.06, "mean_absolute_difference_as_percent_of_the_mean_size": 3.6, "mean_absolute_difference_in_changes_between_members_as_percent_of_their_mean_size": 0.6}, "PBEsol against r²SCAN": {"on_each_member's_sign": {"agree": 2, "disagree": 0}, "on_each_pair's_order": {"agree": 1, "disagree": 0}, "mean_difference": -0.06, "mean_absolute_difference_as_percent_of_the_mean_size": 3.6, "mean_absolute_difference_in_changes_between_members_as_percent_of_their_mean_size": 2.4}}}, {"quantity": "shift from free C4F6's C bonded to 2 C and F, in eV", "methods_and_checks": ["Plane-wave PAW DFT in VASP 6.6.1, as the difference of total energies with and without a core hole, corrected on a surface for the hole's periodic images. Each functional takes the same structure, which r²SCAN+rVV10 in our DFT code relaxed, mostly from a learned potential's proposal. Each element's binding energies are tied to one measured line, so the functionals' agreement on their size shows little, and it's their changes between members that test them. The runs have a frozen core, and on our test molecules r²SCAN's 2p shifts of Al, Si, P and S were on average 6 to 7% larger than all-electron PySCF's, by up to 0.6 eV, and some metals' were off by as large a share or more. A small shift whose initial- and final-state parts nearly cancel can be off by a larger one. A member with unlike atoms of an element gives the sort that its note names. Unless the quantity names an element, that atom can be of another element from one member to the next, as the one that binds comes first. Outside metals each face has its own zero, its vacuum level, so a change of binding energy between faces includes that of their potentials, and spectra wouldn't show it as it stands. Members can differ in their site and coverage, and their own records have the known errors."], "members": [{"member": "bare monoclinic HfO₂(-111)", "note": "1s of C in C4F5, bonded to 2 C and F; counted from free C4F6's C bonded to 2 C and F; its own record has a doubt; its sort is unchecked against measurements. Its energy was slow to settle, probably as electrons drifted into a level that the hole pulls down, so every functional's value may include some or all of that transfer.", "HSE06": -0.83}, {"member": "hydroxylated monoclinic HfO₂(-111), with 2.3 terminal OH, 2.3 bridging OH and 2.3 H₂O per nm²", "note": "1s of C in C4F5, bonded to 2 C and F; the mean of 1 at -2.76 and 1 at -1.97 in r²SCAN; counted from free C4F6's C bonded to 2 C and F; its sort is unchecked against measurements", "r²SCAN": -2.37, "HSE06": -2.38, "PBEsol": -2.35}]}, {"quantity": "shift from the substrate's own line, of a surface atom that the species has changed, in eV", "methods_and_checks": ["Plane-wave PAW DFT in VASP 6.6.1, as the difference of total energies with and without a core hole, corrected on a surface for the hole's periodic images. Each functional takes the same structure, which r²SCAN+rVV10 in our DFT code relaxed, mostly from a learned potential's proposal. Each element's binding energies are tied to one measured line, so the functionals' agreement on their size shows little, and it's their changes between members that test them. The runs have a frozen core, and on our test molecules r²SCAN's 2p shifts of Al, Si, P and S were on average 6 to 7% larger than all-electron PySCF's, by up to 0.6 eV, and some metals' were off by as large a share or more. A small shift whose initial- and final-state parts nearly cancel can be off by a larger one. A member with unlike atoms of an element gives the sort that its note names. Unless the quantity names an element, that atom can be of another element from one member to the next, as the one that binds comes first. Outside metals each face has its own zero, its vacuum level, so a change of binding energy between faces includes that of their potentials, and spectra wouldn't show it as it stands. Members can differ in their site and coverage, and their own records have the known errors."], "members": [{"member": "bare monoclinic HfO₂(-111)", "note": "4f7/2 of surface Hf bonded to 6 O, and to F of the species; its sort is unchecked against measurements", "r²SCAN": 0.16, "HSE06": 0.18, "PBEsol": 0.15}, {"member": "hydroxylated monoclinic HfO₂(-111), with 2.3 terminal OH, 2.3 bridging OH and 2.3 H₂O per nm²", "note": "4f7/2 of surface Hf bonded to 6 O, and to F of the species; its sort is unchecked against measurements", "r²SCAN": 0.11, "HSE06": 0.12, "PBEsol": 0.1}], "agreement": {"margin": 0.1, "all methods": {"on_each_member's_sign": {"agree": 1, "disagree": 0, "too_close_to_tell": 1}, "on_each_pair's_order": {"agree": 0, "disagree": 0, "too_close_to_tell": 1}}, "HSE06 against r²SCAN": {"on_each_member's_sign": {"agree": 2, "disagree": 0}, "on_each_pair's_order": {"agree": 0, "disagree": 0, "too_close_to_tell": 1}, "mean_difference": 0.015, "mean_absolute_difference_as_percent_of_the_mean_size": 11.1, "mean_absolute_difference_in_changes_between_members_as_percent_of_their_mean_size": null}, "PBEsol against r²SCAN": {"on_each_member's_sign": {"agree": 1, "disagree": 0, "too_close_to_tell": 1}, "on_each_pair's_order": {"agree": 0, "disagree": 0, "too_close_to_tell": 1}, "mean_difference": -0.01, "mean_absolute_difference_as_percent_of_the_mean_size": 7.4, "mean_absolute_difference_in_changes_between_members_as_percent_of_their_mean_size": null}}}]}